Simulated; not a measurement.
{"formula": "Cs4LiCa3Br12", "space_group": "Im-3m", "property": "magnetic ground state among collinear orders", "method": {"name": "r²SCAN+rVV10", "program": "dft", "known_error": "On oxides and halides that come out as metals without a U in our tests, it told rightly whether a magnet has a net moment or is an antiferromagnet in 25 of 44, and gave moments to 32 of 38 that have no magnetic order. Its competing phases and elements may have used any of our builds. Put on one zero, their energies agreed within 0.13 meV per atom in nine of ten, but about one magnetic run in fifty ended in another state."}, "notes": ["The moments are spins alone, and a site's is that within a sphere whose radius is about 0.4 of its atom's shortest bond.", "A label such as Br1 counts that element's sites, in the structure's order.", "Without a U, r²SCAN+rVV10 can turn an insulating oxide or halide with moments into a metal.", "r²SCAN+rVV10 can give a metal moments that are too large, or that the real one lacks, and can choose the wrong order."], "caution": "Some of these results are doubtful; see the notes after them.", "values": {"magnetic_order": "ferromagnetic", "kind_of_order_is_decided_in_this_method": false, "net_moment_μB_per_formula_unit": 0.94, "magnetisation_T": 0.016, "site_moments_μB": {"Br1": 0.03, "Br2": 0.09}, "spin_polarisation_at_fermi_level_percent": -63, "list_of_orders": [{"order": "parallel spins", "energy_meV_per_magnetic_atom": 0}, {"order": "no moments", "energy_meV_per_magnetic_atom": 0.1}]}, "structure": {"cell": {"a": 11.177}, "sites": [["Cs", "8c", 0.25, 0.25, 0.25], ["Li", "2a", 0, 0, 0], ["Ca", "6b", 0, 0.5, 0.5], ["Br", "12d", 0.25, 0, 0.5], ["Br", "12e", 0.2443, 0, 0]], "relaxed_in": "r²SCAN+rVV10", "starting_structure": "a calculated one from the Alexandria database"}, "ground_state": {"method": "r²SCAN+rVV10", "program": "dft", "energy_above_hull_meV_per_atom": 48}, "notes_on_the_results": {"notes": ["By their coarse meshes of k-points, the list's energies can be several meV off.", "The polarisation is averaged over about 0.1 eV, and is negative since it favours the minority spin.", "The magnetic order is undecided, since the lowest states are too close to rank with confidence. One of them has no moments, and the values are for another.", "This is the lowest state found from seven collinear starts. The list's distances and energies, per magnetic atom, are from rougher runs with fewer k-points, on the structure relaxed from parallel spins. With the full k-points, and relaxed only where that promised a gain, the best other state lies 1.7 meV per magnetic atom higher. The atoms that count as magnetic here are half of the Br.", "The ground state's Fermi level lies less than 0.1 eV below a gap of about 5.2 eV, with 1 hole between them for every 20 atoms. A functional without exact exchange, or a high symmetry, can spread out a carrier that the real crystal traps. The majority spin has a gap of 5.31 eV, with the Fermi level within 0.05 eV of its lower edge."]}}